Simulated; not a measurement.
{"formula": "Nb2SiC", "space_group": "P6_3/mmc", "property": "electric field gradients and quadrupole couplings", "method": {"name": "r²SCAN", "program": "dft", "known_error": "In our tests on 74 crystals, 83 quadrupole couplings of various elements lay typically 10% from the measured ones, and within 25% four times in five, though small ones can be far off."}, "notes": ["The gradients are for atoms at rest. Vzz is the tensor's principal value of largest size. A coupling is the size of eQVzz/h, for the isotope's tabulated quadrupole moment Q (Stone, IAEA, INDC(NDS)-0833, 2021)."], "caution": "Some of these results are doubtful; see the notes after them.", "values": {"sites": {"Nb": {"Vzz_1e21_V_per_m2": 0.19, "asymmetry": 0.0, "Vzz_axis": "along c", "isotope": "93Nb", "quadrupole_coupling_size_MHz": 1.43, "highest_NQR_line_MHz": 0.239}, "Si": {"Vzz_1e21_V_per_m2": -5.18, "asymmetry": 0.0}, "C": {"Vzz_1e21_V_per_m2": -0.08, "asymmetry": 0.0}}}, "structure": {"cell": {"a": 3.229, "c": 12.333}, "sites": [["Nb", "4f", "1/3", "2/3", 0.597], ["Si", "2c", "1/3", "2/3", 0.25], ["C", "2a", 0, 0, 0]], "relaxed_in": "r²SCAN", "starting_structure": "a calculated one from the Open Quantum Materials Database"}, "ground_state": {"method": "r²SCAN", "program": "dft", "energy_above_hull_meV_per_atom": 65, "magnetic_order": "none"}, "notes_on_the_results": {"notes": ["By Löwdin's projections, Nb's d orbitals hold 4.22 electrons, and dxy + dx²−y² − (dxz + dyz)/2 − dz² is −0.07, with z along the axis of Vzz. These counts move charge from anions to cations, so they compare only between sites with like neighbours, and to about 0.03 electron. A positive imbalance makes Vzz more positive, but uneven p orbitals, which aren't counted, often outweigh it.", "At Si and C, a coarser mesh of k-points may change the gradient by up to a quarter, or by 0.04 × 10²¹ V/m² where it is small."]}, "run_times": {"this_property": ["r²SCAN single point with electric field gradients (8 atoms, 4,375 k-points): 7 s on 16 vCPUs (AMD EPYC).", "r²SCAN single point with electric field gradients (8 atoms, 2,400 k-points): 17 s on 4 vCPUs (AMD EPYC).", "r²SCAN single point (8 atoms, 900 k-points): 11 s on 4 vCPUs (AMD EPYC).", "Together these used 3.7 vCPU-minutes."]}}